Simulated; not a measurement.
{"series": "CH3CH2OH* + O* → CH3CH2O* + OH*, on the clean faces of conductors", "what_changes": "the face", "about": "These values are gathered from the members' own records, and the series may have further members that aren't given here. A pair of members is compared in the methods that have both. The methods disagree on it if two put it in opposite orders, each by more than any stated margin, and it's otherwise too close to tell if one is within that margin. Signs are counted likewise. A percentage is null where the mean size is within the margin. Agreement between methods doesn't show that they're right.", "quantities": [{"quantity": "the reaction's energy, in eV", "methods_and_checks": ["Plane-wave PAW DFT. rev-vdW-DF2 made the structures and vibrations, from starts that learned potentials proposed, and r²SCAN+rVV10, optB88-vdW and RPBE are single points on those structures. optB88-vdW is close kin to rev-vdW-DF2, so their agreement shows little, and RPBE has no dispersion, so it binds large fragments too weakly. A star marks what is adsorbed. Each fragment is alone in its cell on a clean face, where a film that grows is crowded and rough. Energies are electronic, with no zero-point energy unless they say so. Against 9 binding energies of H, O and small molecules on Ru, Rh and Ir, derived from measurements, the mean absolute error was 0.33 eV (29% of the mean size) in rev-vdW-DF2, 0.49 (43%) in r²SCAN+rVV10, 0.33 (29%) in optB88-vdW and 0.29 (25%) in RPBE. In rev-vdW-DF2, all of them were too strong. RPBE's error is mostly that of NH₃ and two alkanes, which it binds too weakly or not at all. In rev-vdW-DF2, 7 differences between them of over 0.2 eV (0.61 on average) were 25% off, and 100% had the right sign. So rev-vdW-DF2 missed our pass mark (0.2 eV and 25%, with differences under 50% off and 85% right in sign). Trends between faces are barely tested. No measured case had a halogen, a precursor or a large ligand, or was on Mo or a compound."], "members": [{"member": "Mo(110)", "rev-vdW-DF2": -0.49, "r²SCAN+rVV10": -0.55, "optB88-vdW": -0.51, "RPBE": -0.3}, {"member": "Ru(0001)", "rev-vdW-DF2": -0.02, "r²SCAN+rVV10": -0.03, "optB88-vdW": -0.01, "RPBE": 0.13}, {"member": "W(110)", "rev-vdW-DF2": -0.24, "r²SCAN+rVV10": -0.31, "optB88-vdW": -0.23, "RPBE": 0.04}], "agreement": {"margin": 0.05, "all methods but RPBE": {"on_each_member's_sign": {"agree": 2, "disagree": 0, "too_close_to_tell": 1}, "on_each_pair's_order": {"agree": 3, "disagree": 0}}, "all methods": {"on_each_member's_sign": {"agree": 1, "disagree": 0, "too_close_to_tell": 2}, "on_each_pair's_order": {"agree": 3, "disagree": 0}}, "r²SCAN+rVV10 against rev-vdW-DF2": {"on_each_member's_sign": {"agree": 2, "disagree": 0, "too_close_to_tell": 1}, "on_each_pair's_order": {"agree": 3, "disagree": 0}, "mean_difference": -0.0467, "mean_absolute_difference_as_percent_of_the_mean_size": 18.7, "mean_absolute_difference_in_changes_between_members_as_percent_of_their_mean_size": 12.8}, "optB88-vdW against rev-vdW-DF2": {"on_each_member's_sign": {"agree": 2, "disagree": 0, "too_close_to_tell": 1}, "on_each_pair's_order": {"agree": 3, "disagree": 0}, "mean_difference": 0.0, "mean_absolute_difference_as_percent_of_the_mean_size": 5.3, "mean_absolute_difference_in_changes_between_members_as_percent_of_their_mean_size": 6.4}, "RPBE against rev-vdW-DF2": {"on_each_member's_sign": {"agree": 1, "disagree": 0, "too_close_to_tell": 2}, "on_each_pair's_order": {"agree": 3, "disagree": 0}, "mean_difference": 0.207, "mean_absolute_difference_as_percent_of_the_mean_size": 82.7, "mean_absolute_difference_in_changes_between_members_as_percent_of_their_mean_size": 27.7}}}, {"quantity": "the barrier, as the rise from the reactants to the highest of them, the top and the products, in eV", "methods_and_checks": ["Plane-wave PAW DFT. rev-vdW-DF2 made the structures and vibrations, from starts that learned potentials proposed, and r²SCAN+rVV10, optB88-vdW and RPBE are single points on those structures. optB88-vdW is close kin to rev-vdW-DF2, so their agreement shows little, and RPBE has no dispersion, so it binds large fragments too weakly. A star marks what is adsorbed. Each fragment is alone in its cell on a clean face, where a film that grows is crowded and rough. Energies are electronic, with no zero-point energy unless they say so. Against 15 barriers of small molecules on Ru, Rh, Ir and NiAl, derived from measurements (three are those of functionals that match molecular beams, one of them RPBE), the mean absolute error was 0.41 eV (46% of the mean size) in rev-vdW-DF2, 0.50 (55%) in r²SCAN+rVV10, 0.35 (39%) in optB88-vdW and 0.16 (18%) in RPBE. On average rev-vdW-DF2 put the 7 from the gas 0.56 eV (77%) too low, the 5 splittings on the surface 0.29 eV (31%) too low and the 3 recombinations 0.28 eV (22%) too high. In rev-vdW-DF2, 29 differences between them of over 0.2 eV (0.87 on average) were 58% off, and 86% had the right sign. So rev-vdW-DF2 missed our pass mark (0.2 eV and 25%, with differences under 50% off and 85% right in sign). RPBE met it. Trends between faces are barely tested. No measured case had a halogen, a precursor or a large ligand, or was on Mo or a silicide."], "members": [{"member": "Mo(110)", "rev-vdW-DF2": 0.15, "r²SCAN+rVV10": 0.14, "optB88-vdW": 0.16, "RPBE": 0.28}, {"member": "Ru(0001)", "rev-vdW-DF2": 0.45, "r²SCAN+rVV10": 0.52, "optB88-vdW": 0.47, "RPBE": 0.57}, {"member": "W(110)", "note": "The minimum just before the top, with the reactants side by side, lies 0.11 eV below them apart, so the barrier from there is that much higher.", "rev-vdW-DF2": 0.27, "r²SCAN+rVV10": 0.25, "optB88-vdW": 0.29, "RPBE": 0.47}], "agreement": {"margin": 0.05, "all methods but RPBE": {"on_each_member's_sign": {"agree": 3, "disagree": 0}, "on_each_pair's_order": {"agree": 3, "disagree": 0}}, "all methods": {"on_each_member's_sign": {"agree": 3, "disagree": 0}, "on_each_pair's_order": {"agree": 3, "disagree": 0}}, "r²SCAN+rVV10 against rev-vdW-DF2": {"on_each_member's_sign": {"agree": 3, "disagree": 0}, "on_each_pair's_order": {"agree": 3, "disagree": 0}, "mean_difference": 0.0133, "mean_absolute_difference_as_percent_of_the_mean_size": 11.5, "mean_absolute_difference_in_changes_between_members_as_percent_of_their_mean_size": 30.0}, "optB88-vdW against rev-vdW-DF2": {"on_each_member's_sign": {"agree": 3, "disagree": 0}, "on_each_pair's_order": {"agree": 3, "disagree": 0}, "mean_difference": 0.0167, "mean_absolute_difference_as_percent_of_the_mean_size": 5.7, "mean_absolute_difference_in_changes_between_members_as_percent_of_their_mean_size": 3.3}, "RPBE against rev-vdW-DF2": {"on_each_member's_sign": {"agree": 3, "disagree": 0}, "on_each_pair's_order": {"agree": 3, "disagree": 0}, "mean_difference": 0.15, "mean_absolute_difference_as_percent_of_the_mean_size": 51.7, "mean_absolute_difference_in_changes_between_members_as_percent_of_their_mean_size": 26.7}}}]}